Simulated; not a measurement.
{"fragment": "Rh(C2H4)2", "formula": "RhC4H8", "face": "Rh(211)", "about": "Part of a network of reactions for the thermal atomic layer deposition of Rh on itself. The slab was cut from the crystal at rev-vdW-DF2's lattice (a = 3.811 Å), and is 8.4 Å thick, with its lowest 50% of atoms held. It has (111) terraces three atoms wide, between (100) steps. In rev-vdW-DF2's tests of this slab with Cl, CO and an adatom, a finer k-mesh than the energies' moved an energy of adsorption by up to 0.02 eV (1.3%), a wider cell (where the site was the same) by 0.006 eV (0.4%), and more held layers by 0.03 eV (1.7%), where the percentages are of those energies' mean size. The clean slab has no moment in rev-vdW-DF2, but r²SCAN+rVV10 has a magnetic state that is 2 meV an atom lower, which isn't used.", "method": "Plane-wave PAW DFT. rev-vdW-DF2 made the structures and vibrations, from starts that learned potentials proposed, and r²SCAN+rVV10, optB88-vdW and RPBE are single points on those structures. optB88-vdW is close kin to rev-vdW-DF2, so their agreement shows little, and RPBE has no dispersion, so it binds large fragments too weakly. A star marks what is adsorbed. Each fragment is alone in its cell on a clean face, where a film that grows is crowded and rough. Energies are electronic, with no zero-point energy unless they say so. The slab is Rh72, with its lowest 36 atoms held, in a cell of 1.07 nm² by 25 Å, with a dipole correction. Its k-mesh is 2×2 shifted for structures and 3×3 for energies, which are extrapolated from a Gaussian smearing of 0.2 eV. Each energy had a search for lower electronic states. rev-vdW-DF2's also tested for a magnet, and the other methods have spin only where it found one. Free molecules and solids were relaxed in rev-vdW-DF2 too, in cells and meshes of their own, and each method has one cutoff for them and the slab. Atoms count as bonded within 1.22 times the sum of their covalent radii plus 0.1 Å, and hollows of different stacking aren't told apart. Wavenumbers are with the slab held still, so by the reduced mass the stretch of a bond to one of its atoms is too low, by up to about half where that atom is much the lighter.", "search": "The learned potential PET-MAD relaxed 112 starts, which were made by docking it at random sites. It then tried 96 changes to the lowest. Another learned potential relaxed 144 more starts. DFT relaxed 6 of the proposed structures.", "known_errors": ["Against 9 binding energies of H, O and small molecules on Ru, Rh and Ir, derived from measurements, the mean absolute error was 0.33 eV (29% of the mean size) in rev-vdW-DF2, 0.49 (43%) in r²SCAN+rVV10, 0.33 (29%) in optB88-vdW and 0.29 (25%) in RPBE. In rev-vdW-DF2, all of them were too strong. RPBE's error is mostly that of NH₃ and two alkanes, which it binds too weakly or not at all. In rev-vdW-DF2, 7 differences between them of over 0.2 eV (0.61 on average) were 25% off, and 100% had the right sign. So rev-vdW-DF2 missed our pass mark (0.2 eV and 25%, with differences under 50% off and 85% right in sign). Trends between faces are barely tested. No measured case had a halogen, a precursor or a large ligand, or was on Mo or a compound.", "In all 26 whole reactions that were checked against tabulated enthalpies (of metal halides, carbonyls and RuO₄), all four methods put the way from the gaseous precursor to the film too far uphill, by a mean 1.6 to 1.9 eV a molecule (47% to 57% of the mean size). Their spread doesn't show this error, and how it's shared among the steps is unknown.", "A random 75 early fragments were searched again, about three times as hard and from another seed. In rev-vdW-DF2 that found a state over 0.1 eV lower (3% of a mean formation energy) in 6 of them, by at most 0.8 eV. The larger ones among them had had about 50 to 65 starts on PET-MAD, where later ones have 112."], "first_starts_that_became_something_else_on_PET-MAD": {"Rh(C2H4)* + C2H4*": 4, "Rh(CH2CH)(C2H4)* + H*": 3, "RhH(C2H4)(CH2C)* + H*": 1, "RhH(CH2CH)(C2H4)*": 1}, "formation_energy_eV": {"reaction": "Rh(solid) + 4 CH4(g) → Rh(C2H4)2* + 4 H2(g)", "rev-vdW-DF2": 2.31, "r²SCAN+rVV10": 2.38, "optB88-vdW": 2.29, "RPBE": 3.82, "range": "1.53 eV, 57% of their mean size (0.09 eV without RPBE)", "signs": "agree"}, "in_rev-vdW-DF2": {"bonded": "Rh to 5 Rh; C to 2 Rh; H to 1 Rh", "bonds_to_the_slab_Å": {"Rh1–Rh(s)": [2.6, 2.68, 2.71, 2.71, 2.72], "C2–Rh(s)": [2.09, 2.45], "H3–Rh(s)": [1.92]}, "own_bonds_Å": {"C2–H3": 1.15, "Rh1–C5": 2.14, "C2–C5": 1.48, "Rh1–C8": 2.19, "Rh1–C11": 2.17, "C8–C11": 1.4}, "bader_charge_e": -0.04, "bader_charges_e": {"Rh1": 0.21, "C2": -0.17, "C5": -0.09, "C8": -0.1, "C11": -0.09}, "work_function_eV": {"clean": 5.15, "with_it": 4.57}, "d_band_centre_of_the_bonded_atoms_when_clean_eV": -1.73, "largest_move_of_a_slab_atom_Å": 0.08, "wavenumbers_cm-1": "52 70 82 117 127 133 146 189 198 341 391 417 457 539 624 701 798 880 907 913 926 936 1054 1130 1180 1189 1208 1311 1379 1412 1480 2361 2931 2982 2996 3009 3017 3073 3097", "poses_and_their_eV_above_it_on_the_structures_mesh": [["Rh to 5 Rh; C to 2 Rh; H to 1 Rh", 0.0], ["Rh to 5 Rh; C to 1 Rh; H to 1 Rh", 0.15], ["Rh to 5 Rh; C to 1 Rh (×3); H to 1 Rh", 0.53]], "structure_Å": "Rh1 0.00 0.00 0.88; C2 0.69 -2.83 1.82; H3 1.71 -3.37 1.77; H4 0.01 -3.43 2.44; C5 0.85 -1.42 2.24; H6 0.38 -1.20 3.20; H7 1.88 -1.03 2.17; C8 -1.36 0.79 2.40; H9 -1.69 -0.02 3.06; H10 -2.17 1.36 1.93; C11 -0.10 1.37 2.55; H12 0.59 1.04 3.34; H13 0.09 2.38 2.17; Rh(s) -1.10 0.98 -1.41; Rh(s) 1.00 -0.75 -1.40; Rh(s) 1.33 1.79 -0.66; Rh(s) -2.46 -0.77 0.04; Rh(s) -0.41 -2.52 0.07; Rh(s) 1.69 -4.17 0.03"}, "doubts": ["Some of these results are doubtful; see the notes after them."], "notes_on_the_results": {"doubts": ["It has a pose 0.15 eV lower in rev-vdW-DF2 that counts as broken, though its Rh–C distance is only 2.75 Å, so its energy depends on where a bond is taken to end.", "In DFT 2 of its 6 starts didn't stay whole, and the lowest of those became Rh(C2H4)* + C2H4*, so this minimum may be a high and short-lived one, whose energy is no guide to how strongly the face binds it."]}, "run_times": ["a search for a fragment's poses with the learned potential PET-MAD (85 atoms): 1,247 s on 16 vCPUs (Intel Xeon).", "relaxations with a learned potential, and not DFT (85 atoms): 37 s on one shared H100.", "rev-vdW-DF2 relaxation of a slab, 7 runs (72 to 85 atoms): 34 to 969 s each on 16 vCPUs (AMD EPYC, Intel Xeon).", "rev-vdW-DF2 single point on a slab, with a search for lower electronic states, 3 runs (72 to 85 atoms): 25 to 484 s each on 16 vCPUs (AMD EPYC).", "r²SCAN+rVV10 single point on a slab, with a search for lower electronic states, 2 runs (72 to 85 atoms): 122 to 370 s each on 16 vCPUs (AMD EPYC).", "optB88-vdW single point on a slab, with a search for lower electronic states, 2 runs (72 to 85 atoms): 38 to 50 s each on 16 vCPUs (AMD EPYC).", "RPBE single point on a slab, with a search for lower electronic states, 2 runs (72 to 85 atoms): 29 to 66 s each on 16 vCPUs (AMD EPYC).", "rev-vdW-DF2 force constants of an adsorbate by finite differences in the DFT code, 3 runs (85 atoms): 400 to 1,450 s each on 16 vCPUs (AMD EPYC, Intel Xeon)."]}